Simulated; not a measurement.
{"formula": "La3Rh2Sn7", "space_group": "Cmmm", "property": "optical response and colour of a metal", "method": {"name": "r²SCAN", "program": "dft", "known_error": "In our tests on 21 metals, its reflectance near 633 nm missed the measured one by 4 percentage points in the median, but by 19 to 28 in copper, TiN and AuAl₂, and in an earlier test by 38 in VN."}, "notes": ["The spectrum is that of independent particles, without local fields or spin–orbit coupling. The free electrons' damping isn't calculated, but taken as 0.1 eV. The transitions between bands are smeared by 0.1 eV, and their lifetimes, which would smooth peaks and dips, are left out.", "A reflectance is a flat surface's at normal incidence, and the colour is that of its mirror reflection in daylight. They and ε are means over polarisations. The film is free-standing and has that mean ε, and the sunlight is AM1.5G. The sphere is far smaller than the wavelength, and a value for a range is a mean over photon energy.", "r²SCAN misplaces the f levels of La, so the transitions from or to them are unreliable.", "The lowest plasmon is taken as the first energy at which ε₁ rises through zero with an ε₂ under 2, or under 5 if that zero is sharp. The strongest peak of energy loss can lie far higher. Over 8 eV ε₁ often grazes zero, so the plasmon can be many eV wide, and another zero could have counted. Its energy hasn't been tested against measurement."], "values": {"unscreened_plasma_energy_of_free_electrons_eV": 3.6, "least_unscreened_plasma_energy_over_polarisations_eV": 2.33, "polarisation_of_plasmon_and_onset": "along a", "lowest_plasmon_eV": 12.9, "interband_onset_eV": null, "reflectance_percent": {"450 nm": 49, "550 nm": 55, "633 nm": 54, "650 nm": 54}, "permittivity_at_633_nm": {"ε1": 0.93, "ε2": 21}, "interband_ε2": {"0.5 eV": 46, "0.75 eV": 30, "1 eV": 24, "1.25 eV": 27, "1.5 eV": 25, "2 eV": 21, "3 eV": 15, "5 eV": 8.8}, "colour_CIELAB": {"L*": 78, "a*": -1, "b*": 4, "C*": 4}, "sunlight_absorbed_by_an_opaque_piece_percent": 43, "daylight_through_a_10_nm_film_percent": 23, "width_of_hyperbolic_range_eV": 0.0, "absorption_of_a_small_sphere_in_water_um2_per_um3": {"400 to 700 nm": 15, "700 to 1350 nm": 5.6}, "mean_interband_ε2_from_800_to_2500_nm": 28}, "structure": {"cell": {"a": 4.676, "b": 28.278, "c": 4.667}, "sites": [["La", "2a", 0, 0, 0], ["La", "4j", 0, 0.3173, 0.5], ["Rh", "4i", 0, 0.1287, 0], ["Sn", "2c", 0.5, 0, 0.5], ["Sn", "4i", 0, 0.2198, 0], ["Sn", "4i", 0, 0.4125, 0], ["Sn", "4j", 0, 0.0869, 0.5]], "relaxed_in": "r²SCAN", "starting_structure": "a calculated one from the Alexandria database"}, "ground_state": {"method": "r²SCAN", "program": "dft", "energy_above_hull_meV_per_atom": 1, "magnetic_order": "none"}, "notes_on_the_results": {"notes": ["The free electrons' plasma energy is 3.60 eV (4.3 along a, 2.3 along b and 3.9 along c). The plasmon is given for light polarised along a, where the crystal conducts best. That polarisation's ε₁ first rises through zero at 1.38 eV, but with an ε₂ of 20 that is too damped to count as a plasmon. The lowest zero that is sharp, or has little loss, is the plasmon at 12.90 eV.", "For light polarised along a, the ε₂ of the transitions between bands is already over 1 at 0.3 eV, the lowest energy that is looked at, so no onset is given. A clear window, in which it stays under 1 just above the plasmon, is looked for only where the plasmon lies under 5 eV.", "At 633 nm, by axis, ε is 1.8 + 18i along a, 1.2 + 26i along b and −0.16 + 20i along c. Depending on the polarisation, it reflects 51% along a, 57% along b and 54% along c, a contrast of 7 points by the unrounded values.", "The absorption of a small sphere of it in water has no strong, clear peak between 0.5 and 5 eV, but rises to 60 μm² per μm³ by 5 eV. The sphere's plasmon needs ε₁ near −3.5 and a small ε₂.", "From 0.64 eV to 1.37 eV, ε₁ is negative for one polarisation and positive for another, and that is the widest of several such stretches. But to count as hyperbolic it has to be larger in size than ε₂ in both, and no such range is 0.05 eV wide. Within that stretch it comes nearest at 0.97 eV, where ε is −11 + 25i along a, 14 + 29i along b and −7.2 + 23i along c."]}, "run_times": {"this_property": ["r²SCAN single point with independent-particle optics (12 atoms, 243 k-points, 215 bands, k·p interpolation between the k-points): 4.3 min on 4 vCPUs (AMD EPYC)."]}}